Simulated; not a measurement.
{"formula": "Hf3NbN", "space_group": "Pm-3m", "property": "optical response and colour of a metal", "method": {"name": "r²SCAN", "program": "dft", "known_error": "In our tests on 21 metals, its reflectance near 633 nm missed the measured one by 4 percentage points in the median, but by 19 to 28 in copper, TiN and AuAl₂, and in an earlier test by 38 in VN."}, "notes": ["The spectrum is that of independent particles, without local fields or spin–orbit coupling. The free electrons' damping isn't calculated, but taken as 0.1 eV. The transitions between bands are smeared by 0.1 eV, and their lifetimes, which would smooth peaks and dips, are left out.", "A reflectance is a flat surface's at normal incidence, and the colour is that of its mirror reflection in daylight. They and ε are means over polarisations. The film is free-standing and has that mean ε, and the sunlight is AM1.5G. The sphere is far smaller than the wavelength, and a value for a range is a mean over photon energy. The dip is the lowest clear local minimum from 390 to 750 nm, and its place is only rough.", "The lowest plasmon is taken as the first energy at which ε₁ rises through zero with an ε₂ under 2, or under 5 if that zero is sharp. The strongest peak of energy loss can lie far higher. Over 8 eV ε₁ often grazes zero, so the plasmon can be many eV wide, and another zero could have counted. Its energy hasn't been tested against measurement."], "values": {"unscreened_plasma_energy_of_free_electrons_eV": 4.61, "lowest_plasmon_eV": 19.83, "interband_onset_eV": null, "reflectance_percent": {"450 nm": 48, "550 nm": 54, "633 nm": 57, "650 nm": 59}, "permittivity_at_633_nm": {"ε1": -3.4, "ε2": 20}, "dip_in_reflectance": {"wavelength_nm": 420, "reflectance_percent": 46}, "interband_ε2": {"0.5 eV": 16, "0.75 eV": 30, "1 eV": 34, "1.25 eV": 34, "1.5 eV": 29, "2 eV": 19, "3 eV": 15, "5 eV": 6.8}, "plasmonic_quality_−ε1/ε2_at_633_nm": 0.17, "colour_CIELAB": {"L*": 78, "a*": 1, "b*": 6, "C*": 6}, "sunlight_absorbed_by_an_opaque_piece_percent": 43, "daylight_through_a_10_nm_film_percent": 26, "absorption_of_a_small_sphere_in_water_um2_per_um3": {"400 to 700 nm": 15, "700 to 1350 nm": 4.6}, "mean_interband_ε2_from_800_to_2500_nm": 30}, "structure": {"cell": {"a": 4.446}, "sites": [["Hf", "3c", 0, 0.5, 0.5], ["Nb", "1a", 0, 0, 0], ["N", "1b", 0.5, 0.5, 0.5]], "relaxed_in": "r²SCAN", "starting_structure": "a calculated one from the Alexandria database"}, "ground_state": {"method": "r²SCAN", "program": "dft", "energy_above_hull_meV_per_atom": 67, "magnetic_order": "none"}, "notes_on_the_results": {"notes": ["The mean ε₁ first rises through zero at 0.70 eV, but with an ε₂ of 32 that is too damped to count as a plasmon. The lowest zero that is sharp, or has little loss, is the plasmon at 19.83 eV.", "Up to 8 eV, the mean ε₂ of the transitions between bands has a local peak of 34 at 1.1 eV. It is already over 1 at 0.3 eV, the lowest energy that is looked at, so no onset is given. A clear window, in which it stays under 1 just above the plasmon, is looked for only where the plasmon lies under 5 eV.", "The absorption of a small sphere of it in water has no strong, clear peak between 0.5 and 5 eV, but rises to 65 μm² per μm³ by 5 eV. The sphere's plasmon needs ε₁ near −3.5 and a small ε₂."]}, "run_times": {"this_property": ["r²SCAN single point with independent-particle optics (5 atoms, 686 k-points, 96 bands, k·p interpolation between the k-points): 30 s on 4 vCPUs (AMD EPYC)."]}}